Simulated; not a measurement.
{"formula": "La3Fe13B2", "space_group": "P6/mmm", "property": "orbital make-up of the electronic states", "method": {"name": "r²SCAN, with Löwdin's projections of the states", "program": "our DFT code", "known_error": "In our tests on 61 crystals, our DFT code and VASP agreed within 0.05 eV on a centre and 1 point on a share nine times in ten, but another choice of orbitals often changes a share by 10 to 60% of itself, and typically moves a centre by 0.1 eV, or by 0.3 for an early metal's d and 0.7 for a metal's p."}, "notes": ["Our DFT code projects the states on free atoms' orbitals, made orthogonal by Löwdin's method, and our own script averages over energy, so counts and shares are approximate.", "A shell's centre is the mean energy of the middle 80% of its filled states, over all its element's atoms, and its marks are the means around their 10% and 90% points. Its count includes its share of the bonds, so a formally empty shell has one too.", "Energies are from the Fermi level, and states are counted down to −12 eV, or −17 for La 5d and B 2p. A shell may have gaps between its marks, so its centre is a mean and needn't be a level. Weight in a distant band can pull a mark far out, and the centre too.", "Densities of states are of both spins, and are converged to about 5%, except beside narrow peaks and in dips. Those at the Fermi level are averaged over about 0.1 eV, so beside a steep edge they take in its tail.", "The rest of the states lies in shells that aren't named, such as most elements' outer s, or in no orbital, as between the atoms. Most metals' empty p shells aren't projected on, so their neighbours' counts and shares take in part of that weight.", "The d shell of La is wide enough to take in part of the neighbours' states, so its weight in the filled states and at the Fermi level can be too high.", "The f shell of La is empty in the free atom, so its count is mixed in from other states, and its weight in the filled states and at the Fermi level depends much on the projection.", "The remaining notes are on the crystal's structure and ground state.", "r²SCAN puts the magnetic metals Cr, Fe and Co too low in energy beside many of their compounds, so one that has been made can seem unstable, most of all where that element is among its competing phases.", "r²SCAN can give a metal moments that are too large, or that the real one lacks, and can choose the wrong order."], "structure": {"cell": {"a": 5.209, "c": 11.163}, "sites": [["La", "1a", 0, 0, 0], ["La", "2e", 0, 0, 0.3278], ["Fe", "3g", 0.5, 0, 0.5], ["Fe", "4h", "1/3", "2/3", 0.3157], ["Fe", "6i", 0.5, 0, 0.1345], ["B", "2c", "1/3", "2/3", 0]], "relaxed_in": "r²SCAN", "starting_structure": "a guess, made by putting other elements into another crystal's structure, and relaxing or resizing it with learned potentials"}, "values": {"filled_shells": {"La 5d": {"electrons_per_atom": 2.6, "centre_eV": -2.56, "lower_mark_eV": -5.5, "upper_mark_eV": -0.5}, "La 4f": {"electrons_per_atom": 0.2, "centre_eV": -1.79, "lower_mark_eV": -4.0, "upper_mark_eV": -0.3}, "Fe 3d": {"electrons_per_atom": 6.7, "centre_eV": -2.46, "lower_mark_eV": -4.2, "upper_mark_eV": -0.7}, "B 2p": {"electrons_per_atom": 2.8, "centre_eV": -3.65, "lower_mark_eV": -6.2, "upper_mark_eV": -1.1}}, "states_at_the_fermi_level_per_eV_per_atom": 0.61, "mean_states_per_eV_per_atom_in_ranges_from_the_fermi_level": {"−1.5 to 0 eV": 1.08, "−0.3 to 0 eV": 0.85, "0 to 0.3 eV": 0.61, "0 to 1.5 eV": 0.81}, "shares_at_the_fermi_level_percent": {"Fe 3d": 67, "La 5d": 9, "B 2p": 4, "La 4f": 2, "the rest": 17}, "states_at_the_fermi_level_per_eV_per_atom_of_its_element": {"La 5d": 0.34, "La 4f": 0.066, "Fe 3d": 0.57, "B 2p": 0.22}}, "ground_state": {"method": "r²SCAN", "program": "our DFT code", "energy_above_hull_meV_per_atom": 110, "magnetic_order": "ferromagnetic"}, "notes_on_the_results": {"notes": ["Within 1.5 eV of the Fermi level the density of states, per eV and atom and averaged over about 0.1 eV, is highest (1.75) at −1.15 eV. Within 1.5 eV of the Fermi level it is lowest (0.55) at +0.35 eV."]}, "run_times": {"this_property": ["Our DFT code, r²SCAN single point with density of states (18 atoms, 256 k-points, 1,350-point k-mesh for the density of states, spin-polarised): 2.0 min on 16 vCPUs (Intel Xeon)."]}}